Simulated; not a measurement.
{"formula": "Na2Cu4S3", "space_group": "C2/m", "property": "point defect", "of": {"defect": "N on S's site", "site": ["S", "4i", 0.3509, 0, 0.4554]}, "method": {"name": "HSE06 supercell at one k-point, with the atoms held where r²SCAN left them after a search in PBEsol, and corrected for its size", "program": "VASP 6.6.1, with our DFT code for the band gap and the permittivities, and pydefect 0.10.1 for the correction"}, "notes": ["Only the nearest neighbours are listed, so longer bonds may be left out.", "A shallow level's depth isn't the hybrid's own, since the model takes its mass and permittivity from the study in r²SCAN.", "The remaining notes are on the crystal's structure and ground state.", "r²SCAN puts Cu's and Ag's filled d levels too high, so such a compound's gap is typically 0.6 to 1.1 eV too narrow, and can close."], "caution": "Some of these results are doubtful; see the notes after them.", "values": {"host_band_gap_eV": 0.78, "stable_charges": [0, -1], "transition_levels": [{"charges": "0/-1", "above_valence_band_eV": 0.03, "below_conduction_band_eV": 0.74, "kind": "shallow acceptor"}]}, "structure": {"cell": {"a": 15.959, "b": 3.798, "c": 10.198, "beta": 107.92}, "sites": [["Na", "4i", 0.1688, 0, 0.3423], ["Na", "4i", 0.3122, 0, 0.1573], ["Cu", "4i", 0.0896, 0, 0.0079], ["Cu", "4i", 0.0863, 0, 0.5869], ["Cu", "4i", 0.475, 0, 0.8676], ["Cu", "4i", 0.4843, 0, 0.6178], ["S", "4i", 0.0282, 0, 0.7722], ["S", "4i", 0.3355, 0, 0.8859], ["S", "4i", 0.3509, 0, 0.4554]], "relaxed_in": "r²SCAN", "starting_structure": "a measured one from the Crystallography Open Database"}, "ground_state": {"method": "r²SCAN", "program": "our DFT code", "energy_above_hull_meV_per_atom": 19, "magnetic_order": "none"}, "notes_on_the_results": {"notes": ["Charges from +1 to −1 were calculated, in a supercell of 54 atoms whose images lie 9.8 Å apart. There, at one mean-value k-point, away from Γ, VASP relaxed ten defect structures with PBEsol, and then, with r²SCAN, the best at each charge that the defect held. A relaxation stops, often at its first step in the second functional, once it is predicted to gain under 4 meV more in the first or 8 meV in the second, and that gain is counted. One that runs out of steps may have up to 50 meV left. The size correction (after Kumagai and Oba) uses a static permittivity of 10.3 to 16.0 by axis, from our DFT code's perturbation theory with r²SCAN. That functional gives this crystal a direct gap of only 0.13 eV, so the permittivity is a rough one, from a coarse k-mesh that avoids the points of high symmetry. Of three sites it is on the one that is lowest at a charge of −1, by 0.19 and 0.36 eV in PBEsol. Its other charges were started only there, and on another site its levels may differ.", "VASP then ran HSE06 on two of the defect's structures and on the perfect cell, with the atoms held. Those are the states that were stable in r²SCAN or might become so, and the hybrid hasn't tested any other charge. The valence-band top is the perfect cell's highest level, moved by r²SCAN's step from its k-point to the true top, and the gap of 0.8 eV is HSE06's by our DFT code.", "As the Fermi level rises through the gap, the defect's charge goes from 0 to −1. (0/−1) is shallow: no deeper state of its hole was found, and a hydrogen-like model with a calculated band mass of 0.43 free-electron masses binds it by roughly 0.032 eV. No positive state was found to be stable in the gap.", "Counting from the valence-band top, the study from r²SCAN's energies, in the same gap, has (0/−1) shallow, about 0.032 eV from the valence-band top by a hydrogen-like model.", "At a charge of −1, it has 4 Cu at 1.85 to 2.03 Å and 2 Na at 2.49 to 2.89 Å, where S had 3 Cu at 2.25 Å and 4 Na at 2.78 to 2.91 Å (of which 2 Na are now 3.52 Å away), and lies 0.7 Å off the site.", "In HSE06 some of the charge is in a band at a charge of 0, so that state is left out.", "These further numbers aren't settled. A state at a charge of 0 isn't counted, since some of the charge is in a band. If it is counted, then by HSE06's own states, at 0 and −1, (0/−1) lies 0.09 eV above the valence-band top. The energy of so spread a hole depends on the cell. At its one k-point, the perfect crystal's highest filled level lies 0.12 eV below the valence-band top, and the hole gains up to 0.15 eV by exchange with itself."], "on_the_method": {"known_error": "Only two deep acceptors' levels were checked, which were 0.06 and 0.13 eV deeper than measured."}}, "run_times": {"this_property": ["Our DFT code, r²SCAN single point (18 atoms, 36 k-points): 15 s on 4 vCPUs (AMD EPYC).", "Our DFT code, HSE06 single point, 2 runs (18 atoms, 60 k-points): 3.0 to 3.8 min each on 16 vCPUs (AMD EPYC).", "Our DFT code, HSE06 single point with band energies (18 atoms, 60 k-points, bands at 5 k-points): 6.9 min on 16 vCPUs (AMD EPYC).", "Our DFT code, r²SCAN single point with band energies (18 atoms, 60 k-points, bands at 4 k-points): 18 s on 4 vCPUs (AMD EPYC).", "Our DFT code, r²SCAN DFPT permittivity and Born charges with their ground state (18 atoms, 36 k-points): 5.8 min on 16 vCPUs (AMD EPYC).", "Our DFT code, r²SCAN DFPT Γ-point phonons with their ground state (18 atoms, 36 k-points): 30 min on 16 vCPUs (AMD EPYC).", "pydefect, finite-size charge corrections, 10 runs: 2 to 3 s each on 4 vCPUs (AMD EPYC), summing to 23 s.", "Its runs, timed or not, include those on the perfect crystal, and the semilocal search for the defect's structures."]}}